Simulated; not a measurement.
{"material": "amorphous SiO₂/largely crystalline HfO₂ with an oxide layer of 50% Ce and 50% Dy", "family": "dipole layers between amorphous silica and largely crystalline hafnia", "design": {"dopant": "Ce", "codopant": "Dy", "share": 50}, "added_cations_1e14_per_cm2": {"Ce": 3.63, "Dy": 3.63}, "method": "Learned potentials made this structure. NEP89 quenched the two films, and PET-MAD relaxed them, and then, with every mass set to 25 u, melted the middle of the stack at 5000 K, held it at 3200 K for 4.5 ps, cooled it to 1400 K in 9 ps and then to 100 K, and relaxed it. r²SCAN in our DFT code at 500 eV (PAW, Γ point, dipole correction) then relaxed it for up to 12 steps, towards 0.12 eV/Å. Atoms tagged 0 stayed where the potentials put them, and those tagged 2 moved as one body. The undoped stacks' and crystalline oxides' values were calculated beforehand in our DFT code, with the same PAW files. A threshold shift is the vacuum step of a blank, which is the same stack with a layer of HfO₂, less this stack's. The learned potential is poor for open 4f shells, so it melted Y in place of Dy, and only the DFT relaxation tells the two apart. There Dy is trivalent, with its 4f electrons held in the core, so their levels are left out of the gap.", "check_against_measurements": "This method missed its check: for six elements, differences between mean shifts were 0.32 V off, where 0.25 was allowed and predicting no change gives 0.44. That supports a large change's direction, and not its size. The other quantities are unchecked. No measured shift was compared for Ce. Measured with Dy alone, in other stacks: about −0.25 V from a 1 nm cap, of which an unknown share reached the interface (Van Elshocht et al., Journal of Vacuum Science and Technology B 27, 209, 2009).", "limits": "There is no silicon channel, gate metal or fixed charge, and the layer was put at the interface by hand. The potentials have no explicit long-range electrostatics. PET-MAD's energies favour large dipoles more than r²SCAN's do, so it probably exaggerates differences between layers. The slab's free faces can set its gap. The melt's height is fixed by an assumed volume for each oxide, which the added thickness mostly repeats.", "note": "This is one small glass. Its step scatters from glass to glass by 0.6 to 1.2 V, depending on the layer, so only the mean of many is a prediction. A state's shares are as our DFT code divides it among the atoms, and another division would give other shares.", "caution": "Some of these results are doubtful; see the notes after them.", "zero_of_the_shifts": "The blank only adds HfO₂ to HfO₂, which should shift nothing, yet its vacuum step lies 0.26 ± 0.05 V from that of the stack with no layer, for an unknown cause. So the zero of these shifts is unsure by about that much, and those from the blank were mostly more negative than the measured ones.", "threshold_shift_of_all_cells_V": {"mean": -0.493, "standard_error": 0.064, "cells": 121, "mean_from_the_stack_with_no_layer": -0.224}, "r2SCAN": {"vacuum_step_hafnia_less_silica_eV": -1.614, "slab_gap_eV": 1.666, "highest_filled_state_shares": {"O": 0.94, "Si": 0.0, "Hf": 0.05, "Dy": 0.0, "Ce": 0.0}, "lowest_empty_state_shares": {"O": 0.05, "Si": 0.0, "Hf": 0.0, "Dy": 0.0, "Ce": 0.95}, "threshold_shift_V": -0.061, "largest_force_left_eV_per_angstrom": 0.084, "dopants": {"Ce": {"effective_coordination_number": 5.82, "oxygen_bond_angstrom": 2.283, "share_of_its_oxygens_on_Si": 0.29, "share_of_its_oxygens_on_Hf": 0.71}, "Dy": {"effective_coordination_number": 5.93, "oxygen_bond_angstrom": 2.292, "share_of_its_oxygens_on_Si": 0.27, "share_of_its_oxygens_on_Hf": 0.73}}, "Si_O_Si_bridges": 43, "oxygens_on_one_Si": 10, "O_O_bonds": 0}, "structure_from_the_learned_potentials": {"cell_angstrom": [10.5, 10.5, 30.0], "elements": "O O O Si O O O Si Si Si O O O O Si O O O O O O O O O O Si Si O O O Si Si O Si O O Si O O O Si Si Si O Si O O Si O O O O O O O O Si O Si O O Si Si O Si O Si Si O Si O O O Hf O O Hf O O Hf O O O Hf O O Hf Hf Hf O O Hf Hf O O O Hf Hf O O O O O O O Hf O Hf Hf Hf O O O O O O O Hf O O Hf O O Hf O Hf O O O Hf Hf O Hf O O O O O O O O Hf Hf O Dy Dy O O Dy Ce O O O O O O Dy O Ce O Ce O O O O Ce", "tags": "1001110110101101100000101001101011100010000010100111001000101100001101112212211111121222211122112122221221111212122211112211211111112121122221211111111111111111111111", "positions_angstrom": [[0.588, 10.081, 15.399], [8.244, 7.063, 5.446], [1.873, 1.411, 7.265], [3.1, 4.118, 12.44], [2.86, 5.676, 12.775], [2.298, 6.376, 10.477], [1.326, 9.439, 7.534], [7.209, 6.202, 11.111], [9.762, 2.681, 9.894], [7.905, 9.722, 8.741], [9.003, 9.79, 13.81], [9.821, 8.393, 6.724], [8.481, 6.824, 11.772], [7.901, 5.695, 19.399], [4.308, 3.884, 6.654], [5.736, 9.973, 15.483], [5.929, 2.94, 10.19], [9.495, 9.501, 9.071], [7.973, 9.884, 5.531], [5.726, 4.216, 5.931], [7.394, 2.097, 5.798], [3.8, 10.243, 7.759], [0.506, 2.097, 10.745], [7.485, 3.846, 7.848], [7.313, 5.833, 9.539], [7.238, 3.66, 6.235], [0.405, 1.994, 7.014], [1.826, 3.131, 12.618], [6.96, 4.681, 11.832], [1.698, 5.361, 8.001], [3.817, 3.067, 15.233], [2.68, 9.256, 8.382], [3.687, 3.913, 10.926], [3.168, 9.737, 11.286], [8.379, 2.338, 10.729], [7.784, 0.582, 7.86], [1.443, 4.853, 6.47], [3.001, 4.612, 5.96], [6.782, 2.367, 12.834], [8.394, 4.509, 5.456], [8.338, 4.94, 8.705], [3.43, 1.327, 7.655], [1.965, 6.646, 8.94], [0.536, 7.417, 8.997], [6.116, 8.947, 11.334], [4.382, 4.26, 8.258], [9.489, 4.277, 9.66], [0.031, 8.687, 8.127], [7.431, 8.528, 7.703], [2.329, 9.62, 9.909], [4.748, 9.746, 10.972], [8.041, 4.326, 15.702], [0.649, 3.451, 6.378], [0.347, 5.81, 5.667], [7.141, 9.567, 10.181], [4.195, 2.248, 6.567], [9.213, 5.822, 5.982], [9.158, 5.789, 7.609], [7.03, 3.035, 11.38], [9.852, 1.128, 6.134], [2.872, 4.127, 16.074], [1.404, 1.681, 12.031], [8.248, 0.815, 6.307], [3.086, 7.684, 8.322], [8.273, 8.459, 6.287], [10.147, 2.132, 8.41], [2.122, 6.936, 12.016], [4.45, 3.303, 9.625], [3.798, 1.894, 9.127], [10.173, 0.331, 14.291], [2.936, 8.383, 12.171], [5.982, 7.301, 11.209], [9.227, 1.089, 22.278], [5.304, 9.926, 22.979], [5.288, 2.772, 20.409], [4.03, 2.783, 24.177], [5.503, 6.246, 22.666], [5.157, 9.7, 20.882], [9.585, 7.937, 21.967], [9.568, 4.265, 19.897], [1.853, 6.28, 17.737], [10.064, 6.032, 20.632], [10.103, 7.796, 18.599], [2.923, 7.809, 23.923], [7.366, 1.119, 16.457], [1.135, 4.459, 22.484], [5.397, 2.713, 22.636], [7.857, 1.046, 23.814], [0.466, 6.456, 22.466], [4.841, 9.878, 18.166], [3.171, 1.241, 18.762], [10.344, 8.674, 16.703], [2.683, 4.462, 23.786], [3.484, 9.764, 24.372], [9.027, 3.904, 21.99], [7.152, 7.249, 21.54], [0.065, 2.657, 22.743], [1.612, 7.926, 19.264], [6.102, 8.195, 23.468], [6.952, 6.034, 24.164], [3.889, 4.366, 22.141], [6.418, 4.432, 22.259], [0.719, 2.36, 17.257], [8.817, 9.568, 23.777], [1.229, 8.404, 23.014], [8.679, 7.59, 20.112], [6.119, 5.233, 17.522], [6.756, 9.856, 17.378], [6.2, 4.487, 19.343], [8.078, 7.668, 23.338], [9.916, 4.552, 17.848], [9.226, 2.716, 24.296], [3.664, 7.665, 18.886], [1.552, 2.792, 24.348], [1.654, 6.218, 24.227], [1.207, 0.8, 22.808], [9.979, 7.078, 15.682], [5.309, 8.009, 19.913], [1.454, 4.049, 19.593], [5.145, 5.996, 20.505], [10.314, 9.896, 22.215], [3.957, 7.836, 22.265], [7.046, 8.295, 18.995], [4.813, 0.883, 19.768], [6.241, 0.103, 24.554], [1.411, 4.246, 17.605], [8.815, 9.735, 20.617], [10.305, 2.279, 20.45], [6.067, 7.737, 16.691], [3.058, 4.999, 20.382], [8.412, 1.127, 20.112], [7.335, 6.798, 14.555], [7.989, 4.36, 23.662], [3.976, 4.609, 18.686], [6.52, 0.985, 22.25], [2.033, 6.623, 20.845], [7.884, 3.132, 19.322], [6.751, 2.799, 24.144], [9.382, 6.092, 23.674], [3.907, 0.987, 22.3], [4.108, 6.074, 24.185], [5.633, 8.004, 14.752], [2.782, 1.183, 23.947], [9.374, 0.785, 18.414], [1.06, 0.938, 19.04], [7.977, 6.42, 16.818], [9.308, 1.605, 14.808], [8.429, 8.952, 16.73], [7.192, 0.631, 14.203], [6.446, 4.537, 14.394], [1.583, 9.408, 17.777], [4.877, 6.054, 14.884], [1.051, 9.542, 20.439], [0.688, 7.179, 12.614], [5.376, 3.188, 15.675], [6.719, 0.693, 19.091], [9.337, 7.569, 13.542], [2.705, 0.706, 11.828], [8.971, 2.46, 16.86], [0.52, 0.818, 13.032], [3.359, 10.206, 16.483], [3.663, 8.294, 15.629], [6.378, 9.215, 12.943], [3.307, 1.541, 15.355], [4.075, 3.584, 13.643], [4.072, 6.203, 16.961]]}, "structure_after_r2SCAN": {"cell_angstrom": [10.5, 10.5, 30.0], "elements": "O O O Si O O O Si Si Si O O O O Si O O O O O O O O O O Si Si O O O Si Si O Si O O Si O O O Si Si Si O Si O O Si O O O O O O O O Si O Si O O Si Si O Si O Si Si O Si O O O Hf O O Hf O O Hf O O O Hf O O Hf Hf Hf O O Hf Hf O O O Hf Hf O O O O O O O Hf O Hf Hf Hf O O O O O O O Hf O O Hf O O Hf O Hf O O O Hf Hf O Hf O O O O O O O O Hf Hf O Dy Dy O O Dy Ce O O O O O O Dy O Ce O Ce O O O O Ce", "tags": "1001110110101101100000101001101011100010000010100111001000101100001101112212211111121222211122112122221221111212122211112211211111112121122221211111111111111111111111", "positions_angstrom": [[0.722, 10.14, 15.102], [8.244, 7.063, 5.446], [1.873, 1.411, 7.265], [3.204, 4.154, 12.404], [2.966, 5.709, 12.749], [2.362, 6.374, 10.456], [1.326, 9.439, 7.534], [7.238, 6.242, 11.029], [9.835, 2.744, 9.873], [7.905, 9.722, 8.741], [9.08, 9.853, 13.58], [9.821, 8.393, 6.724], [8.528, 6.913, 11.593], [8.181, 5.872, 19.089], [4.308, 3.884, 6.654], [5.929, 10.04, 15.374], [5.976, 2.946, 10.157], [9.495, 9.501, 9.071], [7.973, 9.884, 5.531], [5.726, 4.216, 5.931], [7.394, 2.097, 5.798], [3.8, 10.243, 7.759], [0.683, 2.324, 10.657], [7.485, 3.846, 7.848], [7.27, 5.847, 9.469], [7.238, 3.66, 6.235], [0.405, 1.994, 7.014], [1.951, 3.148, 12.666], [7.055, 4.72, 11.759], [1.698, 5.361, 8.001], [4.03, 3.106, 15.093], [2.68, 9.256, 8.382], [3.724, 3.932, 10.882], [3.208, 9.776, 11.252], [8.466, 2.359, 10.718], [7.784, 0.582, 7.86], [1.443, 4.853, 6.47], [3.001, 4.612, 5.96], [6.855, 2.439, 12.779], [8.394, 4.509, 5.456], [8.338, 4.94, 8.705], [3.43, 1.327, 7.655], [1.965, 6.646, 8.94], [0.536, 7.417, 8.997], [6.14, 8.947, 11.286], [4.382, 4.26, 8.258], [9.498, 4.327, 9.667], [0.031, 8.687, 8.127], [7.431, 8.528, 7.703], [2.328, 9.643, 9.907], [4.781, 9.738, 10.919], [8.343, 4.357, 15.464], [0.649, 3.451, 6.378], [0.347, 5.81, 5.667], [7.161, 9.577, 10.172], [4.195, 2.248, 6.567], [9.213, 5.822, 5.982], [9.158, 5.789, 7.609], [7.1, 3.072, 11.316], [9.852, 1.128, 6.134], [3.107, 4.21, 15.889], [1.54, 1.766, 11.917], [8.248, 0.815, 6.307], [3.086, 7.684, 8.322], [8.273, 8.459, 6.287], [10.147, 2.132, 8.41], [2.215, 6.954, 11.98], [4.483, 3.295, 9.6], [3.798, 1.894, 9.127], [10.28, 0.373, 14.019], [2.973, 8.429, 12.15], [5.986, 7.302, 11.203], [9.542, 1.276, 21.996], [5.619, 10.113, 22.697], [5.578, 2.942, 20.137], [4.345, 2.97, 23.894], [5.818, 6.433, 22.384], [5.495, 9.872, 20.628], [9.908, 8.124, 21.69], [9.853, 4.434, 19.632], [2.095, 6.434, 17.437], [10.339, 6.193, 20.37], [10.382, 7.941, 18.347], [3.238, 7.996, 23.641], [7.613, 1.196, 16.219], [1.45, 4.646, 22.201], [5.712, 2.9, 22.354], [8.172, 1.233, 23.532], [0.781, 6.642, 22.184], [5.176, 9.909, 18.04], [3.484, 1.3, 18.459], [10.607, 8.721, 16.423], [2.998, 4.649, 23.504], [3.799, 9.951, 24.089], [9.336, 4.068, 21.7], [7.481, 7.382, 21.281], [0.38, 2.844, 22.461], [1.87, 8.09, 19.006], [6.418, 8.382, 23.186], [7.267, 6.221, 23.882], [4.204, 4.553, 21.858], [6.733, 4.619, 21.977], [0.956, 2.517, 16.998], [9.132, 9.754, 23.494], [1.544, 8.591, 22.731], [8.966, 7.763, 19.868], [6.424, 5.248, 17.214], [7.084, 9.96, 17.194], [6.489, 4.64, 19.074], [8.393, 7.855, 23.056], [10.121, 4.726, 17.55], [9.541, 2.903, 24.014], [3.886, 7.791, 18.605], [1.867, 2.979, 24.066], [1.969, 6.404, 23.945], [1.522, 0.987, 22.526], [10.214, 7.112, 15.447], [5.56, 8.22, 19.593], [1.708, 4.269, 19.3], [5.435, 6.192, 20.194], [10.63, 10.083, 21.933], [4.272, 8.023, 21.983], [7.359, 8.484, 18.783], [5.118, 1.043, 19.536], [6.556, 0.29, 24.272], [1.6, 4.429, 17.323], [9.122, 9.916, 20.359], [10.611, 2.44, 20.137], [6.318, 7.782, 16.55], [3.347, 5.187, 20.119], [8.706, 1.304, 19.865], [7.546, 6.808, 14.406], [8.304, 4.547, 23.379], [4.267, 4.749, 18.445], [6.835, 1.172, 21.968], [2.309, 6.804, 20.582], [8.175, 3.286, 19.068], [7.066, 2.986, 23.862], [9.697, 6.279, 23.392], [4.222, 1.174, 22.018], [4.423, 6.261, 23.903], [5.878, 8.044, 14.621], [3.098, 1.369, 23.665], [9.63, 0.916, 18.149], [1.323, 1.078, 18.72], [8.3, 6.426, 16.644], [9.475, 1.687, 14.528], [8.694, 9.028, 16.449], [7.338, 0.702, 14.044], [6.644, 4.582, 14.283], [1.842, 9.553, 17.485], [5.089, 6.125, 14.675], [1.348, 9.719, 20.146], [0.765, 7.145, 12.533], [5.583, 3.194, 15.552], [7.004, 0.874, 18.839], [9.422, 7.65, 13.353], [2.851, 0.791, 11.758], [9.235, 2.566, 16.588], [0.561, 0.788, 12.698], [3.699, 10.258, 16.337], [3.914, 8.331, 15.451], [6.469, 9.252, 12.866], [3.495, 1.591, 15.206], [4.272, 3.632, 13.522], [4.304, 6.3, 16.745]]}, "notes_on_the_results": {"known_limit": "Where our DFT code holds a lanthanide's 4f shell in the core, it uses pslibrary's PAW files with an added f projector. That projector was set by agreement with VASP, so a repeat in VASP isn't wholly independent. "}, "run_times": ["melt and quench of 2 cells with the learned potential PET-MAD, 64 runs (166 atoms): 2,069 to 6,482 s each on 4 vCPUs (AMD EPYC, Intel Xeon).", "r²SCAN relaxation in our DFT code, 128 runs (166 atoms): 449 to 12,205 s each on 16 vCPUs (AMD EPYC, Intel Xeon).", "HSE06 single point in our DFT code, 3 runs (166 atoms): 586 to 864 s each on 16 vCPUs (AMD EPYC, Intel Xeon)."]}